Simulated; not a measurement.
{"formula": "BeS", "space_group": "P4_2/mnm", "property": "surface energy and band edges", "of": {"face": "(0 0 1)", "termination": "BeS, with BeS at 1.73 Å beneath it as cut"}, "method": {"name": "r²SCAN on a slab, with HSE06 for the band edges that are marked so", "program": "dft", "known_error": "In our tests on ten faces, ionisation energies were on average 0.4 eV off in HSE06 and 0.8 in r²SCAN, and up to 1.1 and 1.7 too low (MgO), and seven faces' affinities 0.3 and 0.4 eV off on average, and up to 0.9 and 1.2; the surface energy is untested."}, "notes": ["The cut breaks 11.5 Be–S (2.09 Å) bonds per nm², for the two new faces together.", "The slab is bare and stoichiometric. A learned potential (PET-OMat) chose its cut and starting positions, from which r²SCAN relaxed it, with its middle held. A reconstruction may have been missed.", "The remaining notes are on the crystal's structure and ground state.", "The gap in r²SCAN is typically 20 to 30% too narrow, by our tests."], "values": {"surface_energy_J_per_m2": 0.65, "ionisation_energy_eV": 6.52, "electron_affinity_eV": 2.79, "ionisation_energy_hse06_eV": 6.9, "electron_affinity_hse06_eV": 2.61, "gap_at_face_eV": 3.73, "tensile_surface_stress_averaged_over_directions_N_per_m": 0.0, "outer_atoms_move_out_from_slab_middle_A": {"Be": -0.35, "S": 0.08}}, "structure": {"cell": {"a": 5.907, "c": 3.46}, "sites": [["Be", "4f", 0.1689, 0.1689, 0], ["S", "4g", 0.1913, 0.8087, 0]], "relaxed_in": "r²SCAN", "starting_structure": "a calculated one from the Alexandria database", "slab": {"atoms": 40, "thickness_A": 17.3, "surface_cell": {"a": 5.91, "b": 5.91, "gamma": 90.0}}}, "ground_state": {"method": "r²SCAN", "program": "dft", "energy_above_hull_meV_per_atom": 59, "magnetic_order": "none"}, "notes_on_the_results": {"notes": ["The remaining notes are on the crystal's structure and ground state.", "The crystal lies 59 meV per atom above another structure of this formula, a measured one (COD 9008836) in space group F-43m."]}, "run_times": {"this_property": ["The learned potential PET-OMat, first guess at the structure, which DFT may not use (8 atoms): 13 s on 4 vCPUs (Intel Xeon).", "The learned potential PET-OMat, screening and relaxations of candidate slabs, 3 runs (at most 128 atoms): from 23 s (1 face) to 4.1 min (13 faces) on 16 vCPUs (AMD EPYC), summing to 5.4 min.", "r²SCAN relaxation in a fixed cell, 5 runs (cell with vacuum): from 7 s (24 atoms, 15 k-points, 3 steps) to 23 s (40 atoms, 10 k-points, 4 steps) on 16 vCPUs (Intel Xeon), summing to 63 s.", "r²SCAN relaxation in a fixed cell (24 atoms, 9 k-points, cell with vacuum, 3 steps): 17 s on 4 vCPUs (Intel Xeon).", "r²SCAN single point, 10 runs: from 4 s (8 atoms, 108 k-points) to 23 s (40 atoms, 16 k-points, cell with vacuum) on 4 vCPUs (Intel Xeon), summing to 2.1 min.", "r²SCAN single point, 2 runs (cell with vacuum): 12 s (32 atoms, 24 k-points) and 13 s (40 atoms, 18 k-points) on 16 vCPUs (Intel Xeon).", "r²SCAN single point with band energies, 3 runs (cell with vacuum): from 19 s (32 atoms, 24 k-points, bands at 37 k-points) to 32 s (40 atoms, 18 k-points, bands at 28 k-points) on 16 vCPUs (Intel Xeon), summing to 70 s.", "r²SCAN single point with band energies (8 atoms, 54 k-points, bands at 1 k-point): 4 s on 4 vCPUs (Intel Xeon).", "HSE06 single point with band energies (8 atoms, 54 k-points, bands at 4 k-points): 7 s on 16 vCPUs (AMD EPYC).", "HSE06 single point, 3 runs (24 atoms, cell with vacuum): from 22 s (9 k-points) to 35 s (12 k-points) on 16 vCPUs (Intel Xeon), summing to 82 s.", "Together these used 2.7 vCPU-hours.", "These runs were for 3 cuts of its faces together."]}}